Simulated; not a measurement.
{"material": "amorphous Ge₀.₉Al₀.₁O₁.₉₅ on 4H-SiC", "family": "amorphous insulators on GaN and silicon carbide", "design": {"channel": "4H-SiC", "host": "Ge", "guest": "Al", "share": 0.1, "nitrogen": 0}, "what": "one periodic stack of amorphous Ge₀.₉Al₀.₁O₁.₉₅ and 4H-SiC(0001), with two interfaces", "formula": "Al4C120Ge33H24O84Si120", "method": "Quenched from the melt with the learned potential PET-MAD, and partly relaxed in r²SCAN with the channel's inner planes held. The barriers use this stack's line-up, HSE06 edges for the channel, and dielectric-dependent PBE0 edges for the vibrating glass. The channel is two mirrored halves, whose backs are capped with hydrogen and face each other across a gap.", "check_against_measurements": {"summary": "Barriers for holes were compared with 18 photoemission values from three groups, mostly of simple oxides on GaN. A change of insulator within one group's values was 0.63 eV off, against 1.03 eV for predicting no change, but among the metal oxides alone it was hardly better than predicting no change. Barriers for electrons failed the same check (1.6 eV off, no better than no change), and oxynitrides, the interface's own dipole and the other properties are unchecked.", "properties": {"barrier for holes": {"bar": "missed, with an error in a change of 0.63 eV, where 0.5 was allowed and predicting no change gives 1.03", "least_change_taken_as_resolved": "0.65 eV"}}, "failed": {"barrier for electrons": "an error in a change of 1.63 eV, against a bar of 0.50 and 1.60 for predicting no change"}}, "caveats": ["The hybrid's gaps of these glasses can miss those of real films by about 2 eV either way. Silica's is 9.9 eV against a measured 8.9 (Afanas'ev and Stesmans, 2000), and MgO's barriers on GaN are 2.3 eV for holes and 0.1 for electrons, against a measured 1.2 and 2.8 (Supardan and colleagues, 2019)."], "caution": "Some of these results are doubtful; see the notes after them.", "quench_ps": 13.8, "barriers_ev": {"electrons": -0.052, "holes": 3.668}, "r2scan_gap_at_one_k_point_ev": 2.094, "largest_force_left_ev_angstrom": 0.211, "structure_from_learned_potential": {"lattice_angstrom": [[9.228, 5.328, 0.0], [-9.228, 5.328, 0.0], [0.0, 0.0, 47.144]], "sites_fractional": [["Si", 0.0026, 0.5029, 0.5801], ["Si", 0.1644, 0.8394, 0.5814], ["Si", 0.9977, 0.0065, 0.5822], ["Si", 0.1694, 0.3406, 0.581], ["Si", 0.335, 0.6663, 0.5798], ["Si", 0.3312, 0.1679, 0.5815], ["Si", 0.5048, 0.5041, 0.5822], ["Si", 0.6646, 0.8287, 0.5815], ["Si", 0.4947, 0.994, 0.5814], ["Si", 0.6677, 0.3343, 0.5814], ["Si", 0.8298, 0.6708, 0.5821], ["Si", 0.8322, 0.1687, 0.5808], ["C", 0.1672, 0.6712, 0.5684], ["C", 0.3321, 0.0018, 0.5679], ["C", 0.1657, 0.1702, 0.5684], ["C", 0.3369, 0.5017, 0.5673], ["C", 0.5, 0.8327, 0.5675], ["C", 0.5001, 0.3338, 0.5691], ["C", 0.6664, 0.6666, 0.5666], ["C", 0.8309, 0.0013, 0.5687], ["C", 0.6631, 0.1648, 0.5684], ["C", 0.8347, 0.5033, 0.5686], ["C", 0.9979, 0.8381, 0.5687], ["C", 0.9997, 0.3354, 0.5672], ["Si", 0.1665, 0.6676, 0.5279], ["Si", 0.3331, 0.0004, 0.528], ["Si", 0.1663, 0.1672, 0.5282], ["Si", 0.3345, 0.5003, 0.5277], ["Si", 0.5003, 0.8331, 0.5278], ["Si", 0.5, 0.3335, 0.5284], ["Si", 0.6664, 0.6664, 0.5277], ["Si", 0.833, 0.0, 0.5282], ["Si", 0.6657, 0.1661, 0.5281], ["Si", 0.8334, 0.5007, 0.5282], ["Si", 0.9993, 0.8343, 0.5284], ["Si", 0.9999, 0.3335, 0.5276], ["C", 0.1667, 0.5, 0.5146], ["C", 0.3333, 0.8333, 0.5146], ["C", 0.1667, 1.0, 0.5146], ["C", 0.3333, 0.3333, 0.5146], ["C", 0.5, 0.6667, 0.5146], ["C", 0.5, 0.1667, 0.5146], ["C", 0.6667, 0.5, 0.5146], ["C", 0.8333, 0.8333, 0.5146], ["C", 0.6667, 1.0, 0.5146], ["C", 0.8333, 0.3333, 0.5146], ["C", 0.0, 0.6667, 0.5146], ["C", 0.0, 0.1667, 0.5146], ["Si", 0.1667, 0.5, 0.4745], ["Si", 0.3333, 0.8333, 0.4745], ["Si", 0.1667, 1.0, 0.4745], ["Si", 0.3333, 0.3333, 0.4745], ["Si", 0.5, 0.6667, 0.4745], ["Si", 0.5, 0.1667, 0.4745], ["Si", 0.6667, 0.5, 0.4745], ["Si", 0.8333, 0.8333, 0.4745], ["Si", 0.6667, 1.0, 0.4745], ["Si", 0.8333, 0.3333, 0.4745], ["Si", 0.0, 0.6667, 0.4745], ["Si", 0.0, 0.1667, 0.4745], ["C", 0.1667, 0.6667, 0.4611], ["C", 0.3333, 0.0, 0.4611], ["C", 0.1667, 0.1667, 0.4611], ["C", 0.3333, 0.5, 0.4611], ["C", 0.5, 0.8333, 0.4611], ["C", 0.5, 0.3333, 0.4611], ["C", 0.6667, 0.6667, 0.4611], ["C", 0.8333, 0.0, 0.4611], ["C", 0.6667, 0.1667, 0.4611], ["C", 0.8333, 0.5, 0.4611], ["C", 0.0, 0.8333, 0.4611], ["C", 0.0, 0.3333, 0.4611], ["Si", 0.1667, 0.6667, 0.4211], ["Si", 0.3333, 0.0, 0.4211], ["Si", 0.1667, 0.1667, 0.4211], ["Si", 0.3333, 0.5, 0.4211], ["Si", 0.5, 0.8333, 0.4211], ["Si", 0.5, 0.3333, 0.4211], ["Si", 0.6667, 0.6667, 0.4211], ["Si", 0.8333, 0.0, 0.4211], ["Si", 0.6667, 0.1667, 0.4211], ["Si", 0.8333, 0.5, 0.4211], ["Si", 0.0, 0.8333, 0.4211], ["Si", 0.0, 0.3333, 0.4211], ["C", 1.0, 0.5, 0.4078], ["C", 0.1667, 0.8333, 0.4078], ["C", 0.0, 0.0, 0.4078], ["C", 0.1667, 0.3333, 0.4078], ["C", 0.3333, 0.6667, 0.4078], ["C", 0.3333, 0.1667, 0.4078], ["C", 0.5, 0.5, 0.4078], ["C", 0.6667, 0.8333, 0.4078], ["C", 0.5, 1.0, 0.4078], ["C", 0.6667, 0.3333, 0.4078], ["C", 0.8333, 0.6667, 0.4078], ["C", 0.8333, 0.1667, 0.4078], ["Si", 1.0, 0.5, 0.3677], ["Si", 0.1667, 0.8333, 0.3677], ["Si", 0.0, 0.0, 0.3677], ["Si", 0.1667, 0.3333, 0.3677], ["Si", 0.3333, 0.6667, 0.3677], ["Si", 0.3333, 0.1667, 0.3677], ["Si", 0.5, 0.5, 0.3677], ["Si", 0.6667, 0.8333, 0.3677], ["Si", 0.5, 1.0, 0.3677], ["Si", 0.6667, 0.3333, 0.3677], ["Si", 0.8333, 0.6667, 0.3677], ["Si", 0.8333, 0.1667, 0.3677], ["C", 0.1667, 0.6667, 0.3543], ["C", 0.3333, 0.0, 0.3543], ["C", 0.1667, 0.1667, 0.3543], ["C", 0.3333, 0.5, 0.3543], ["C", 0.5, 0.8333, 0.3543], ["C", 0.5, 0.3333, 0.3543], ["C", 0.6667, 0.6667, 0.3543], ["C", 0.8333, 0.0, 0.3543], ["C", 0.6667, 0.1667, 0.3543], ["C", 0.8333, 0.5, 0.3543], ["C", 0.0, 0.8333, 0.3543], ["C", 0.0, 0.3333, 0.3543], ["H", 0.1667, 0.6667, 0.3316], ["H", 0.3333, 0.0, 0.3316], ["H", 0.1667, 0.1667, 0.3316], ["H", 0.3333, 0.5, 0.3316], ["H", 0.5, 0.8333, 0.3316], ["H", 0.5, 0.3333, 0.3316], ["H", 0.6667, 0.6667, 0.3316], ["H", 0.8333, 0.0, 0.3316], ["H", 0.6667, 0.1667, 0.3316], ["H", 0.8333, 0.5, 0.3316], ["H", 0.0, 0.8333, 0.3316], ["H", 0.0, 0.3333, 0.3316], ["Si", 0.9972, 0.5008, 0.9988], ["Si", 0.1673, 0.8376, 0.0001], ["Si", 0.0012, 0.0068, 0.0017], ["Si", 0.1678, 0.3383, 0.0002], ["Si", 0.3362, 0.6725, 0.9995], ["Si", 0.3346, 0.1731, 0.9994], ["Si", 0.5016, 0.5051, 0.0001], ["Si", 0.6668, 0.8386, 0.9997], ["Si", 0.5015, 0.0039, 0.0], ["Si", 0.6686, 0.3403, 1.0], ["Si", 0.8376, 0.6736, 0.9995], ["Si", 0.8332, 0.1747, 0.9981], ["C", 0.1666, 0.669, 0.012], ["C", 0.3346, 0.0053, 0.0124], ["C", 0.1689, 0.1722, 0.0138], ["C", 0.3347, 0.5052, 0.0134], ["C", 0.5009, 0.8374, 0.014], ["C", 0.501, 0.3378, 0.0132], ["C", 0.669, 0.6715, 0.0123], ["C", 0.8328, 0.0066, 0.0125], ["C", 0.6671, 0.1714, 0.013], ["C", 0.8348, 0.5062, 0.0134], ["C", 0.0017, 0.8384, 0.0142], ["C", 0.0006, 0.3363, 0.0129], ["Si", 0.1664, 0.6666, 0.0528], ["Si", 0.3336, 0.0012, 0.053], ["Si", 0.1673, 0.1677, 0.0535], ["Si", 0.3335, 0.501, 0.0533], ["Si", 0.5002, 0.8339, 0.0535], ["Si", 0.5001, 0.3339, 0.0532], ["Si", 0.6671, 0.6673, 0.053], ["Si", 0.8328, 0.0016, 0.053], ["Si", 0.667, 0.1674, 0.053], ["Si", 0.8337, 0.5013, 0.0532], ["Si", 0.0002, 0.8337, 0.0537], ["Si", 0.9998, 0.3336, 0.053], ["C", 0.1667, 0.5, 0.0666], ["C", 0.3333, 0.8333, 0.0666], ["C", 0.1667, 1.0, 0.0666], ["C", 0.3333, 0.3333, 0.0666], ["C", 0.5, 0.6667, 0.0666], ["C", 0.5, 0.1667, 0.0666], ["C", 0.6667, 0.5, 0.0666], ["C", 0.8333, 0.8333, 0.0666], ["C", 0.6667, 1.0, 0.0666], ["C", 0.8333, 0.3333, 0.0666], ["C", 0.0, 0.6667, 0.0666], ["C", 0.0, 0.1667, 0.0666], ["Si", 0.1667, 0.5, 0.1068], ["Si", 0.3333, 0.8333, 0.1068], ["Si", 0.1667, 1.0, 0.1068], ["Si", 0.3333, 0.3333, 0.1068], ["Si", 0.5, 0.6667, 0.1068], ["Si", 0.5, 0.1667, 0.1068], ["Si", 0.6667, 0.5, 0.1068], ["Si", 0.8333, 0.8333, 0.1068], ["Si", 0.6667, 1.0, 0.1068], ["Si", 0.8333, 0.3333, 0.1068], ["Si", 0.0, 0.6667, 0.1068], ["Si", 0.0, 0.1667, 0.1068], ["C", 0.1667, 0.6667, 0.1202], ["C", 0.3333, 0.0, 0.1202], ["C", 0.1667, 0.1667, 0.1202], ["C", 0.3333, 0.5, 0.1202], ["C", 0.5, 0.8333, 0.1202], ["C", 0.5, 0.3333, 0.1202], ["C", 0.6667, 0.6667, 0.1202], ["C", 0.8333, 0.0, 0.1202], ["C", 0.6667, 0.1667, 0.1202], ["C", 0.8333, 0.5, 0.1202], ["C", 0.0, 0.8333, 0.1202], ["C", 0.0, 0.3333, 0.1202], ["Si", 0.1667, 0.6667, 0.1602], ["Si", 0.3333, 0.0, 0.1602], ["Si", 0.1667, 0.1667, 0.1602], ["Si", 0.3333, 0.5, 0.1602], ["Si", 0.5, 0.8333, 0.1602], ["Si", 0.5, 0.3333, 0.1602], ["Si", 0.6667, 0.6667, 0.1602], ["Si", 0.8333, 0.0, 0.1602], ["Si", 0.6667, 0.1667, 0.1602], ["Si", 0.8333, 0.5, 0.1602], ["Si", 0.0, 0.8333, 0.1602], ["Si", 0.0, 0.3333, 0.1602], ["C", 1.0, 0.5, 0.1735], ["C", 0.1667, 0.8333, 0.1735], ["C", 0.0, 0.0, 0.1735], ["C", 0.1667, 0.3333, 0.1735], ["C", 0.3333, 0.6667, 0.1735], ["C", 0.3333, 0.1667, 0.1735], ["C", 0.5, 0.5, 0.1735], ["C", 0.6667, 0.8333, 0.1735], ["C", 0.5, 1.0, 0.1735], ["C", 0.6667, 0.3333, 0.1735], ["C", 0.8333, 0.6667, 0.1735], ["C", 0.8333, 0.1667, 0.1735], ["Si", 1.0, 0.5, 0.2136], ["Si", 0.1667, 0.8333, 0.2136], ["Si", 0.0, 0.0, 0.2136], ["Si", 0.1667, 0.3333, 0.2136], ["Si", 0.3333, 0.6667, 0.2136], ["Si", 0.3333, 0.1667, 0.2136], ["Si", 0.5, 0.5, 0.2136], ["Si", 0.6667, 0.8333, 0.2136], ["Si", 0.5, 1.0, 0.2136], ["Si", 0.6667, 0.3333, 0.2136], ["Si", 0.8333, 0.6667, 0.2136], ["Si", 0.8333, 0.1667, 0.2136], ["C", 0.1667, 0.6667, 0.227], ["C", 0.3333, 0.0, 0.227], ["C", 0.1667, 0.1667, 0.227], ["C", 0.3333, 0.5, 0.227], ["C", 0.5, 0.8333, 0.227], ["C", 0.5, 0.3333, 0.227], ["C", 0.6667, 0.6667, 0.227], ["C", 0.8333, 0.0, 0.227], ["C", 0.6667, 0.1667, 0.227], ["C", 0.8333, 0.5, 0.227], ["C", 0.0, 0.8333, 0.227], ["C", 0.0, 0.3333, 0.227], ["H", 0.1667, 0.6667, 0.2497], ["H", 0.3333, 0.0, 0.2497], ["H", 0.1667, 0.1667, 0.2497], ["H", 0.3333, 0.5, 0.2497], ["H", 0.5, 0.8333, 0.2497], ["H", 0.5, 0.3333, 0.2497], ["H", 0.6667, 0.6667, 0.2497], ["H", 0.8333, 0.0, 0.2497], ["H", 0.6667, 0.1667, 0.2497], ["H", 0.8333, 0.5, 0.2497], ["H", 0.0, 0.8333, 0.2497], ["H", 0.0, 0.3333, 0.2497], ["O", 0.1488, 0.4229, 0.6664], ["O", 0.8065, 0.8744, 0.6616], ["O", 0.4916, 0.4973, 0.9651], ["O", 0.1086, 0.0161, 0.6654], ["O", 0.828, 0.1904, 0.9633], ["O", 0.6734, 0.1093, 0.8073], ["Ge", 0.8304, 0.3933, 0.7356], ["O", 0.3386, 0.363, 0.9136], ["O", 0.6604, 0.2017, 0.9192], ["O", 0.0021, 0.0032, 0.967], ["Ge", 0.0333, 0.8123, 0.876], ["O", 0.7084, 0.2849, 0.8548], ["Ge", 0.6323, 0.7105, 0.7957], ["O", 0.3009, 0.543, 0.7593], ["O", 0.2318, 0.8739, 0.7154], ["Ge", 0.8358, 0.3347, 0.6313], ["Ge", 0.982, 0.3338, 0.6887], ["O", 0.661, 0.8106, 0.6153], ["Ge", 0.5041, 0.8426, 0.95], ["Ge", 0.7449, 0.1459, 0.8415], ["Ge", 0.8142, 0.3354, 0.9461], ["O", 0.2605, 0.7126, 0.6594], ["O", 0.7098, 0.7482, 0.7618], ["O", 0.3754, 0.9409, 0.814], ["O", 0.687, 0.2997, 0.7605], ["O", 0.0086, 0.4928, 0.6164], ["O", 0.1744, 0.3641, 0.615], ["O", 0.032, 0.744, 0.682], ["O", 0.4632, 0.222, 0.8708], ["Ge", 0.408, 0.8859, 0.6486], ["O", 0.6402, 0.5025, 0.8441], ["O", 0.8553, 0.697, 0.9644], ["O", 0.3201, 0.1619, 0.6164], ["O", 0.6334, 0.4568, 0.9028], ["O", 0.158, 0.0865, 0.7213], ["O", 0.1214, 0.7419, 0.8971], ["Ge", 0.6405, 0.8697, 0.8893], ["Ge", 0.8492, 0.6486, 0.6933], ["Ge", 0.071, 0.4103, 0.8418], ["O", 0.6884, 0.3387, 0.6162], ["O", 0.3354, 0.1914, 0.9643], ["O", 0.4903, 0.5303, 0.7984], ["Ge", 0.9595, 0.0394, 0.6529], ["O", 0.499, 0.9909, 0.9652], ["Ge", 0.0518, 0.5536, 0.8987], ["O", 0.3517, 0.6883, 0.9646], ["O", 0.9205, 0.6196, 0.7931], ["O", 0.3002, 0.6895, 0.7185], ["Ge", 0.6384, 0.8404, 0.6778], ["Ge", 0.6629, 0.6593, 0.637], ["O", 0.0526, 0.5189, 0.7045], ["Ge", 0.2566, 0.9482, 0.7893], ["O", 0.204, 0.7695, 0.7716], ["Ge", 0.8025, 0.8798, 0.7359], ["O", 0.47, 0.3775, 0.7519], ["O", 0.8576, 0.3647, 0.6662], ["Ge", 0.01, 0.8562, 0.9523], ["O", 0.9051, 0.8223, 0.7142], ["Al", 0.1076, 0.9284, 0.7027], ["O", 0.6778, 0.3497, 0.9655], ["O", 0.1272, 0.5127, 0.8103], ["Ge", 0.5122, 0.2592, 0.7692], ["Ge", 0.9519, 0.7758, 0.8123], ["O", 0.8, 0.5282, 0.7217], ["Ge", 0.2004, 0.3738, 0.8958], ["Ge", 0.618, 0.2891, 0.8945], ["Ge", 0.0659, 0.5929, 0.7859], ["O", 0.0505, 0.7657, 0.8408], ["Ge", 0.1947, 0.5189, 0.6357], ["O", 0.497, 0.9245, 0.7597], ["O", 0.8045, 0.9432, 0.907], ["O", 0.0077, 0.4774, 0.7562], ["O", 0.1819, 0.3409, 0.9653], ["O", 0.0086, 0.4988, 0.8631], ["O", 0.4785, 0.9719, 0.6156], ["O", 0.4927, 0.2583, 0.807], ["O", 0.5223, 0.5115, 0.6164], ["O", 0.6551, 0.8401, 0.9649], ["O", 0.8192, 0.6775, 0.6162], ["Al", 0.1745, 0.7039, 0.6934], ["O", 0.9324, 0.2277, 0.8379], ["O", 0.8376, 0.1838, 0.6158], ["O", 0.3294, 0.6591, 0.6145], ["O", 0.5638, 0.9472, 0.6688], ["O", 0.5567, 0.8095, 0.8093], ["O", 0.0879, 0.9334, 0.7944], ["O", 0.9335, 0.1538, 0.6742], ["O", 0.9147, 0.0509, 0.7503], ["O", 0.195, 0.2586, 0.7731], ["O", 0.1615, 0.853, 0.6163], ["O", 0.8505, 0.7112, 0.8847], ["Ge", 0.0975, 0.1789, 0.7412], ["O", 0.7219, 0.5842, 0.6671], ["Ge", 0.6727, 0.5919, 0.8772], ["Ge", 0.2229, 0.0098, 0.6379], ["O", 0.5824, 0.6915, 0.8773], ["O", 0.157, 0.8429, 0.9652], ["O", 0.0423, 0.209, 0.9034], ["O", 0.9767, 0.4826, 0.9648], ["O", 0.3602, 0.0805, 0.7638], ["Ge", 0.563, 0.3155, 0.8401], ["Al", 0.176, 0.5104, 0.7317], ["Al", 0.3363, 0.8366, 0.7402], ["O", 0.6663, 0.8684, 0.714], ["O", 0.1872, 0.5179, 0.9101], ["O", 0.6562, 0.991, 0.8624], ["O", 0.0488, 0.9232, 0.9178], ["O", 0.5059, 0.8479, 0.9132], ["O", 0.3403, 0.9965, 0.6616], ["Ge", 0.3602, 0.4309, 0.7713], ["O", 0.0072, 0.0274, 0.6172], ["O", 0.2146, 0.3993, 0.8584], ["O", 0.8835, 0.4397, 0.9139], ["O", 0.8377, 0.2614, 0.7159], ["Ge", 0.3376, 0.3479, 0.9506], ["Ge", 0.9869, 0.0279, 0.8987], ["Ge", 0.5256, 0.943, 0.796], ["O", 0.054, 0.9873, 0.8679], ["O", 0.7887, 0.7711, 0.8179], ["O", 0.1126, 0.3266, 0.7203], ["O", 0.5374, 0.6719, 0.6622]]}, "structure_after_r2scan": {"lattice_angstrom": [[9.228, 5.328, 0.0], [-9.228, 5.328, 0.0], [0.0, 0.0, 47.144]], "sites_fractional": [["Si", 0.0021, 0.4987, 0.5803], ["Si", 0.164, 0.8332, 0.5807], ["Si", 0.9976, 0.0016, 0.5818], ["Si", 0.1701, 0.3378, 0.5808], ["Si", 0.3359, 0.6647, 0.5798], ["Si", 0.3305, 0.1623, 0.582], ["Si", 0.5042, 0.499, 0.5817], ["Si", 0.664, 0.8239, 0.582], ["Si", 0.4954, 0.991, 0.5814], ["Si", 0.6674, 0.331, 0.5814], ["Si", 0.8304, 0.6666, 0.5818], ["Si", 0.8322, 0.1646, 0.5807], ["C", 0.1669, 0.6663, 0.5683], ["C", 0.3322, 0.9978, 0.5679], ["C", 0.1662, 0.1671, 0.5688], ["C", 0.3373, 0.4999, 0.5673], ["C", 0.5008, 0.8303, 0.5676], ["C", 0.4988, 0.3287, 0.5691], ["C", 0.6665, 0.6631, 0.5667], ["C", 0.8303, 0.9971, 0.5688], ["C", 0.6633, 0.162, 0.5685], ["C", 0.8348, 0.4999, 0.5686], ["C", 0.9982, 0.8341, 0.5685], ["C", 0.9998, 0.3319, 0.5673], ["Si", 0.1664, 0.6666, 0.5278], ["Si", 0.3333, 0.9999, 0.528], ["Si", 0.1666, 0.1668, 0.5283], ["Si", 0.3348, 0.5002, 0.5277], ["Si", 0.5005, 0.8326, 0.5278], ["Si", 0.4997, 0.3322, 0.5284], ["Si", 0.6665, 0.666, 0.5277], ["Si", 0.8326, 0.9991, 0.5283], ["Si", 0.6655, 0.1654, 0.5282], ["Si", 0.8335, 0.5001, 0.5281], ["Si", 0.9992, 0.8336, 0.5282], ["Si", 0.9998, 0.3329, 0.5276], ["C", 0.1667, 0.5, 0.5146], ["C", 0.3333, 0.8333, 0.5146], ["C", 0.1667, 1.0, 0.5146], ["C", 0.3333, 0.3333, 0.5146], ["C", 0.5, 0.6667, 0.5146], ["C", 0.5, 0.1667, 0.5146], ["C", 0.6667, 0.5, 0.5146], ["C", 0.8333, 0.8333, 0.5146], ["C", 0.6667, 1.0, 0.5146], ["C", 0.8333, 0.3333, 0.5146], ["C", 0.0, 0.6667, 0.5146], ["C", 0.0, 0.1667, 0.5146], ["Si", 0.1667, 0.5, 0.4745], ["Si", 0.3333, 0.8333, 0.4745], ["Si", 0.1667, 1.0, 0.4745], ["Si", 0.3333, 0.3333, 0.4745], ["Si", 0.5, 0.6667, 0.4745], ["Si", 0.5, 0.1667, 0.4745], ["Si", 0.6667, 0.5, 0.4745], ["Si", 0.8333, 0.8333, 0.4745], ["Si", 0.6667, 1.0, 0.4745], ["Si", 0.8333, 0.3333, 0.4745], ["Si", 0.0, 0.6667, 0.4745], ["Si", 0.0, 0.1667, 0.4745], ["C", 0.1667, 0.6667, 0.4611], ["C", 0.3333, 0.0, 0.4611], ["C", 0.1667, 0.1667, 0.4611], ["C", 0.3333, 0.5, 0.4611], ["C", 0.5, 0.8333, 0.4611], ["C", 0.5, 0.3333, 0.4611], ["C", 0.6667, 0.6667, 0.4611], ["C", 0.8333, 0.0, 0.4611], ["C", 0.6667, 0.1667, 0.4611], ["C", 0.8333, 0.5, 0.4611], ["C", 0.0, 0.8333, 0.4611], ["C", 0.0, 0.3333, 0.4611], ["Si", 0.1667, 0.6667, 0.4211], ["Si", 0.3333, 0.0, 0.4211], ["Si", 0.1667, 0.1667, 0.4211], ["Si", 0.3333, 0.5, 0.4211], ["Si", 0.5, 0.8333, 0.4211], ["Si", 0.5, 0.3333, 0.4211], ["Si", 0.6667, 0.6667, 0.4211], ["Si", 0.8333, 0.0, 0.4211], ["Si", 0.6667, 0.1667, 0.4211], ["Si", 0.8333, 0.5, 0.4211], ["Si", 0.0, 0.8333, 0.4211], ["Si", 0.0, 0.3333, 0.4211], ["C", 1.0, 0.5, 0.4078], ["C", 0.1667, 0.8333, 0.4078], ["C", 0.0, 0.0, 0.4078], ["C", 0.1667, 0.3333, 0.4078], ["C", 0.3333, 0.6667, 0.4078], ["C", 0.3333, 0.1667, 0.4078], ["C", 0.5, 0.5, 0.4078], ["C", 0.6667, 0.8333, 0.4078], ["C", 0.5, 1.0, 0.4078], ["C", 0.6667, 0.3333, 0.4078], ["C", 0.8333, 0.6667, 0.4078], ["C", 0.8333, 0.1667, 0.4078], ["Si", 1.0, 0.5, 0.3677], ["Si", 0.1667, 0.8333, 0.3677], ["Si", 0.0, 0.0, 0.3677], ["Si", 0.1667, 0.3333, 0.3677], ["Si", 0.3333, 0.6667, 0.3677], ["Si", 0.3333, 0.1667, 0.3677], ["Si", 0.5, 0.5, 0.3677], ["Si", 0.6667, 0.8333, 0.3677], ["Si", 0.5, 1.0, 0.3677], ["Si", 0.6667, 0.3333, 0.3677], ["Si", 0.8333, 0.6667, 0.3677], ["Si", 0.8333, 0.1667, 0.3677], ["C", 0.1667, 0.6667, 0.3543], ["C", 0.3333, 0.0, 0.3543], ["C", 0.1667, 0.1667, 0.3543], ["C", 0.3333, 0.5, 0.3543], ["C", 0.5, 0.8333, 0.3543], ["C", 0.5, 0.3333, 0.3543], ["C", 0.6667, 0.6667, 0.3543], ["C", 0.8333, 0.0, 0.3543], ["C", 0.6667, 0.1667, 0.3543], ["C", 0.8333, 0.5, 0.3543], ["C", 0.0, 0.8333, 0.3543], ["C", 0.0, 0.3333, 0.3543], ["H", 0.1667, 0.6667, 0.3316], ["H", 0.3333, 0.0, 0.3316], ["H", 0.1667, 0.1667, 0.3316], ["H", 0.3333, 0.5, 0.3316], ["H", 0.5, 0.8333, 0.3316], ["H", 0.5, 0.3333, 0.3316], ["H", 0.6667, 0.6667, 0.3316], ["H", 0.8333, 0.0, 0.3316], ["H", 0.6667, 0.1667, 0.3316], ["H", 0.8333, 0.5, 0.3316], ["H", 0.0, 0.8333, 0.3316], ["H", 0.0, 0.3333, 0.3316], ["Si", 0.9952, 0.4962, 0.9987], ["Si", 0.1667, 0.8344, 0.0001], ["Si", 0.0003, 0.0032, 0.0016], ["Si", 0.1665, 0.3349, 0.0006], ["Si", 0.3357, 0.6692, 0.9993], ["Si", 0.3333, 0.1691, 0.9999], ["Si", 0.5001, 0.5015, 0.0003], ["Si", 0.666, 0.835, 0.9998], ["Si", 0.5007, 0.9999, 0.9998], ["Si", 0.6658, 0.3363, 0.0011], ["Si", 0.8356, 0.6694, 0.9999], ["Si", 0.8328, 0.1687, 0.9998], ["C", 0.1654, 0.6653, 0.0115], ["C", 0.3341, 0.0018, 0.0123], ["C", 0.1673, 0.1686, 0.0139], ["C", 0.3337, 0.5026, 0.0133], ["C", 0.5002, 0.8342, 0.0139], ["C", 0.4992, 0.3348, 0.0137], ["C", 0.6677, 0.6683, 0.0123], ["C", 0.8324, 0.0017, 0.0129], ["C", 0.6657, 0.1677, 0.0133], ["C", 0.8338, 0.5028, 0.0135], ["C", 0.0009, 0.8352, 0.0141], ["C", 0.0001, 0.3339, 0.0132], ["Si", 0.1661, 0.6658, 0.0527], ["Si", 0.3336, 0.0006, 0.0531], ["Si", 0.1669, 0.167, 0.0536], ["Si", 0.3334, 0.5007, 0.0533], ["Si", 0.5, 0.8333, 0.0535], ["Si", 0.4997, 0.3334, 0.0535], ["Si", 0.6667, 0.6667, 0.0531], ["Si", 0.8328, 0.0004, 0.0533], ["Si", 0.6663, 0.1664, 0.0533], ["Si", 0.8338, 0.5009, 0.0533], ["Si", 0.0001, 0.8333, 0.0537], ["Si", 0.0001, 0.3335, 0.0532], ["C", 0.1667, 0.5, 0.0666], ["C", 0.3333, 0.8333, 0.0666], ["C", 0.1667, 1.0, 0.0666], ["C", 0.3333, 0.3333, 0.0666], ["C", 0.5, 0.6667, 0.0666], ["C", 0.5, 0.1667, 0.0666], ["C", 0.6667, 0.5, 0.0666], ["C", 0.8333, 0.8333, 0.0666], ["C", 0.6667, 1.0, 0.0666], ["C", 0.8333, 0.3333, 0.0666], ["C", 0.0, 0.6667, 0.0666], ["C", 0.0, 0.1667, 0.0666], ["Si", 0.1667, 0.5, 0.1068], ["Si", 0.3333, 0.8333, 0.1068], ["Si", 0.1667, 1.0, 0.1068], ["Si", 0.3333, 0.3333, 0.1068], ["Si", 0.5, 0.6667, 0.1068], ["Si", 0.5, 0.1667, 0.1068], ["Si", 0.6667, 0.5, 0.1068], ["Si", 0.8333, 0.8333, 0.1068], ["Si", 0.6667, 1.0, 0.1068], ["Si", 0.8333, 0.3333, 0.1068], ["Si", 0.0, 0.6667, 0.1068], ["Si", 0.0, 0.1667, 0.1068], ["C", 0.1667, 0.6667, 0.1202], ["C", 0.3333, 0.0, 0.1202], ["C", 0.1667, 0.1667, 0.1202], ["C", 0.3333, 0.5, 0.1202], ["C", 0.5, 0.8333, 0.1202], ["C", 0.5, 0.3333, 0.1202], ["C", 0.6667, 0.6667, 0.1202], ["C", 0.8333, 0.0, 0.1202], ["C", 0.6667, 0.1667, 0.1202], ["C", 0.8333, 0.5, 0.1202], ["C", 0.0, 0.8333, 0.1202], ["C", 0.0, 0.3333, 0.1202], ["Si", 0.1667, 0.6667, 0.1602], ["Si", 0.3333, 0.0, 0.1602], ["Si", 0.1667, 0.1667, 0.1602], ["Si", 0.3333, 0.5, 0.1602], ["Si", 0.5, 0.8333, 0.1602], ["Si", 0.5, 0.3333, 0.1602], ["Si", 0.6667, 0.6667, 0.1602], ["Si", 0.8333, 0.0, 0.1602], ["Si", 0.6667, 0.1667, 0.1602], ["Si", 0.8333, 0.5, 0.1602], ["Si", 0.0, 0.8333, 0.1602], ["Si", 0.0, 0.3333, 0.1602], ["C", 1.0, 0.5, 0.1735], ["C", 0.1667, 0.8333, 0.1735], ["C", 0.0, 0.0, 0.1735], ["C", 0.1667, 0.3333, 0.1735], ["C", 0.3333, 0.6667, 0.1735], ["C", 0.3333, 0.1667, 0.1735], ["C", 0.5, 0.5, 0.1735], ["C", 0.6667, 0.8333, 0.1735], ["C", 0.5, 1.0, 0.1735], ["C", 0.6667, 0.3333, 0.1735], ["C", 0.8333, 0.6667, 0.1735], ["C", 0.8333, 0.1667, 0.1735], ["Si", 1.0, 0.5, 0.2136], ["Si", 0.1667, 0.8333, 0.2136], ["Si", 0.0, 0.0, 0.2136], ["Si", 0.1667, 0.3333, 0.2136], ["Si", 0.3333, 0.6667, 0.2136], ["Si", 0.3333, 0.1667, 0.2136], ["Si", 0.5, 0.5, 0.2136], ["Si", 0.6667, 0.8333, 0.2136], ["Si", 0.5, 1.0, 0.2136], ["Si", 0.6667, 0.3333, 0.2136], ["Si", 0.8333, 0.6667, 0.2136], ["Si", 0.8333, 0.1667, 0.2136], ["C", 0.1667, 0.6667, 0.227], ["C", 0.3333, 0.0, 0.227], ["C", 0.1667, 0.1667, 0.227], ["C", 0.3333, 0.5, 0.227], ["C", 0.5, 0.8333, 0.227], ["C", 0.5, 0.3333, 0.227], ["C", 0.6667, 0.6667, 0.227], ["C", 0.8333, 0.0, 0.227], ["C", 0.6667, 0.1667, 0.227], ["C", 0.8333, 0.5, 0.227], ["C", 0.0, 0.8333, 0.227], ["C", 0.0, 0.3333, 0.227], ["H", 0.1667, 0.6667, 0.2497], ["H", 0.3333, 0.0, 0.2497], ["H", 0.1667, 0.1667, 0.2497], ["H", 0.3333, 0.5, 0.2497], ["H", 0.5, 0.8333, 0.2497], ["H", 0.5, 0.3333, 0.2497], ["H", 0.6667, 0.6667, 0.2497], ["H", 0.8333, 0.0, 0.2497], ["H", 0.6667, 0.1667, 0.2497], ["H", 0.8333, 0.5, 0.2497], ["H", 0.0, 0.8333, 0.2497], ["H", 0.0, 0.3333, 0.2497], ["O", 0.1371, 0.3964, 0.6658], ["O", 0.8004, 0.8436, 0.6615], ["O", 0.4893, 0.4911, 0.9653], ["O", 0.1008, 0.9806, 0.6646], ["O", 0.8293, 0.1782, 0.965], ["O", 0.6996, 0.0276, 0.8004], ["Ge", 0.8342, 0.3587, 0.7344], ["O", 0.3278, 0.3518, 0.9147], ["O", 0.6683, 0.1923, 0.9232], ["O", 0.0006, 0.9964, 0.9667], ["Ge", 0.0192, 0.7882, 0.8754], ["O", 0.7673, 0.277, 0.8272], ["Ge", 0.6285, 0.6627, 0.7937], ["O", 0.3009, 0.4959, 0.7589], ["O", 0.2245, 0.8281, 0.7154], ["Ge", 0.8337, 0.3269, 0.631], ["Ge", 0.9725, 0.2979, 0.6871], ["O", 0.6564, 0.7984, 0.6158], ["Ge", 0.5055, 0.8372, 0.9494], ["Ge", 0.763, 0.1101, 0.833], ["Ge", 0.8061, 0.3171, 0.9493], ["O", 0.2506, 0.6768, 0.6599], ["O", 0.6997, 0.7056, 0.7594], ["O", 0.3897, 0.9041, 0.8129], ["O", 0.6965, 0.2669, 0.7606], ["O", 0.0074, 0.486, 0.617], ["O", 0.1806, 0.3635, 0.6148], ["O", 0.0256, 0.7017, 0.6818], ["O", 0.579, 0.2165, 0.8684], ["Ge", 0.3989, 0.8509, 0.6455], ["O", 0.662, 0.4834, 0.8427], ["O", 0.8529, 0.6892, 0.9647], ["O", 0.3181, 0.1478, 0.6172], ["O", 0.6002, 0.4355, 0.9014], ["O", 0.1576, 0.043, 0.7203], ["O", 0.1125, 0.7184, 0.8952], ["Ge", 0.6351, 0.8541, 0.8866], ["Ge", 0.8413, 0.6088, 0.6923], ["Ge", 0.0611, 0.3764, 0.8422], ["O", 0.6883, 0.3347, 0.6163], ["O", 0.3338, 0.1852, 0.9647], ["O", 0.498, 0.4787, 0.7961], ["Ge", 0.9541, 0.0077, 0.6522], ["O", 0.4982, 0.9841, 0.9648], ["Ge", 0.0324, 0.5308, 0.8972], ["O", 0.353, 0.6839, 0.9642], ["O", 0.921, 0.5868, 0.7925], ["O", 0.293, 0.6414, 0.7179], ["Ge", 0.6322, 0.8131, 0.6773], ["Ge", 0.6623, 0.6421, 0.6364], ["O", 0.0413, 0.4765, 0.7066], ["Ge", 0.2671, 0.911, 0.789], ["O", 0.2061, 0.7297, 0.7716], ["Ge", 0.7991, 0.8422, 0.7346], ["O", 0.4706, 0.33, 0.7498], ["O", 0.8511, 0.3407, 0.6665], ["Ge", 0.0067, 0.8478, 0.9527], ["O", 0.8997, 0.7823, 0.7133], ["Al", 0.1043, 0.8862, 0.701], ["O", 0.6724, 0.3421, 0.9666], ["O", 0.1271, 0.4886, 0.8123], ["Ge", 0.5205, 0.2223, 0.7691], ["Ge", 0.9536, 0.7448, 0.8107], ["O", 0.7943, 0.489, 0.7211], ["Ge", 0.1843, 0.3546, 0.898], ["Ge", 0.6648, 0.313, 0.8995], ["Ge", 0.0636, 0.5554, 0.7857], ["O", 0.039, 0.7339, 0.8413], ["Ge", 0.1916, 0.508, 0.6363], ["O", 0.4927, 0.8707, 0.7578], ["O", 0.794, 0.9176, 0.9058], ["O", 0.0069, 0.4346, 0.7572], ["O", 0.1792, 0.3353, 0.9657], ["O", 0.9764, 0.4444, 0.8643], ["O", 0.4796, 0.9677, 0.6158], ["O", 0.5012, 0.2269, 0.807], ["O", 0.5215, 0.499, 0.6158], ["O", 0.6555, 0.8362, 0.9649], ["O", 0.821, 0.6709, 0.6161], ["Al", 0.1649, 0.6594, 0.6939], ["O", 0.9513, 0.1877, 0.8375], ["O", 0.8372, 0.1779, 0.6157], ["O", 0.3311, 0.6609, 0.6151], ["O", 0.5477, 0.9098, 0.6683], ["O", 0.5276, 0.7351, 0.8079], ["O", 0.1003, 0.9, 0.7945], ["O", 0.9263, 0.1205, 0.6735], ["O", 0.9172, 0.0076, 0.7504], ["O", 0.198, 0.2121, 0.7721], ["O", 0.1609, 0.837, 0.6156], ["O", 0.8403, 0.6779, 0.886], ["Ge", 0.0981, 0.1361, 0.7402], ["O", 0.7173, 0.554, 0.6658], ["Ge", 0.6637, 0.5711, 0.8748], ["Ge", 0.2265, 0.9912, 0.6376], ["O", 0.5804, 0.6772, 0.8733], ["O", 0.1559, 0.8384, 0.9652], ["O", 0.0309, 0.1849, 0.9042], ["O", 0.9695, 0.4713, 0.9643], ["O", 0.3712, 0.0416, 0.7637], ["Ge", 0.6228, 0.3055, 0.835], ["Al", 0.1728, 0.464, 0.7318], ["Al", 0.3324, 0.7909, 0.7389], ["O", 0.6664, 0.8425, 0.7134], ["O", 0.151, 0.485, 0.9132], ["O", 0.6622, 0.9804, 0.8597], ["O", 0.0397, 0.903, 0.9173], ["O", 0.5056, 0.8334, 0.9122], ["O", 0.3295, 0.9571, 0.6614], ["Ge", 0.3623, 0.3832, 0.7695], ["O", 0.005, 0.0155, 0.6168], ["O", 0.2103, 0.3892, 0.8613], ["O", 0.8575, 0.4378, 0.9137], ["O", 0.8332, 0.2208, 0.7151], ["Ge", 0.3348, 0.3406, 0.9516], ["Ge", 0.9765, 0.0058, 0.8981], ["Ge", 0.5249, 0.8838, 0.7937], ["O", 0.0379, 0.9607, 0.867], ["O", 0.7912, 0.7438, 0.8146], ["O", 0.1103, 0.2834, 0.72], ["O", 0.5338, 0.6432, 0.6624]]}, "definitions": "The barrier for holes is the channel's valence edge less the insulator's, and that for electrons is the insulator's conduction edge less the channel's. By our own rule, the glass's valence edge passes over one filled level for every 20 anions, which in oxides usually puts it 0.2 to 0.7 eV under the highest, and with nitrogen can put it further. Its conduction edge passes over up to as many empty levels that are spread over fewer than ten atoms.", "notes_on_the_results": {"known_limit": "Against 12 measured cases on GaN and SiC, ten of this method's conduction edges were within about 0.8 eV, as often high as low. MgO's was about 3 eV too low, and that of an oxide of Al and Ti 1.5 eV too high. So a change in the barrier for electrons between insulators was no better than predicting none. "}, "run_times": ["r²SCAN and HSE06 on the channel's crystal (8 atoms): 8 s on 16 vCPUs (Intel Xeon).", "melt, quench and vibrations of the glass with PET-MAD, 6 runs (115 atoms): 907 to 3,920 s each on 4 vCPUs (AMD EPYC, Intel Xeon).", "r²SCAN relaxation of the glass in the DFT code, 6 runs (115 atoms): 128 to 476 s each on 16 vCPUs (AMD EPYC, Intel Xeon).", "levels of the glass in the DFT code, once with HSE06 and twice with dielectric-dependent PBE0, 6 runs (115 atoms): 392 to 1,211 s each on 16 vCPUs (AMD EPYC).", "melt and quench of the insulator on the channel with PET-MAD, 10 runs (289 atoms): 684 to 1,157 s each on 16 vCPUs (AMD EPYC, Intel Xeon).", "r²SCAN relaxation of the stack in the DFT code, 10 runs (385 atoms): 258 to 454 s each on 16 vCPUs (AMD EPYC, Intel Xeon)."]}